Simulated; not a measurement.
{"material": "Fd-3m LiGa(100) on Fd-3m Fe₃O₄(100)", "family": "joints between two conductors", "design": {"substrate": "Fe3O4", "film": "LiGa", "fit": 1}, "method": "One abrupt interface between two stoichiometric slabs in vacuum, at 0 K, with the film strained to the substrate. Indices are on the axes of each space group's standard setting. Each crystal was relaxed beforehand in r²SCAN+rVV10 in VASP. The learned potential PET-MAD ranked its faces and endings, and with D3 chose the arrangement, and but for magnetic metals and some other magnets set the film's thinning and inner displacements and each slab's far face, which DFT holds as they are. r²SCAN+rVV10 in our DFT code (PAW, 480 eV, dipole correction) relaxed up to 6 Å on each side of the interface, and the same atoms of each slab alone, for up to three pairs of endings. The values are those of the pair with the highest work of separation less the cost of its two cuts, which is the potential's less what the bare slabs gain in DFT.", "check_against_measurements": {"summary": "The works were compared with published values for 30 pairs. The 6 pairs of solid elements, whose values rest on estimated surface energies, were 0.27 J/m² off (root mean square), but the 24 of a metal on a carbide, nitride or boride, mostly measured as liquid drops and then raised by 28% (the median by which the solid metals' calculated surface energies exceed their liquids' measured surface tensions), were 1.3 J/m² too high on average, and their differences hardly beat predicting none (1.15 against 1.26 J/m²). The work functions of 41 faces, nearly all of elements, were 0.31 eV off, and 0.11 eV too low on average. Works between other compounds, and the distance, are unchecked. About a fifth of the library was added after this comparison: most of its magnets, ordered alloys and semimetals, every crystal of over 24 atoms, and those with Pr, Nd or a noble gas.", "properties": {"work of separation": {"bar": "missed, with an error in a change of 1.18 J/m², against a bar of 0.45 and 1.44 for predicting no change", "least_change_taken_as_resolved": "1.45 J/m²"}, "contact potential": {"bar": "missed, with an error in a change of 0.41 eV, against a bar of 0.30 and 0.82 for predicting no change", "least_change_taken_as_resolved": "0.45 eV"}}}, "warnings": ["r²SCAN often makes a magnetic metal's moments too large, as it may Fe₃O₄'s.", "Nothing tests how far the two crystals would react in time, or whether this interface could be grown. Other faces, endings or oxygen contents can give very different values."], "substrate": {"formula": "Fe3O4", "space_group": "Fd-3m", "lattice_lengths_A": [8.33, 8.33, 8.33], "face": "(100)", "cells_in_the_ending": 1, "outer_planes_before_relaxing": "Fe₂O₄, Fe at 1.1 Å, Fe₂O₄ at 2.1 Å", "on_the_relaxed_bare_face": "each element's outermost atom lies at a depth of 0.0 Å for O and 0.1 Å for Fe", "bare_work_function_eV": 4.88}, "film": {"formula": "LiGa", "space_group": "Fd-3m", "lattice_lengths_A": [6.139, 6.139, 6.139], "face": "(100)", "cells_in_the_ending": 1, "outer_planes_before_relaxing": "LiGa, LiGa at 1.5 Å", "on_the_relaxed_bare_face": "each element's outermost atom lies at a depth of 0.0 Å for Li and 0.5 Å for Ga", "note": "The lattice lengths are the unstrained crystal's, and the bare levels the strained film's.", "bare_work_function_eV": 3.65}, "fit": "2 cells of LiGa(100) on 1 of Fe₃O₄(100), with [010] along [011], in 34.7 Å² and 74 atoms; the film is strained by −4.0% and −4.0% in the plane and +4.1% along its normal", "values": {"work_of_separation_J_per_m2": 1.72, "shortest_distance_across_A": 1.76, "contact_potential_eV": -1.22}, "standard_errors": {"work_of_separation_J_per_m2": 0.14, "contact_potential_eV": 0.52, "shortest_distance_across_A": 0.06}, "definitions": {"work_of_separation_J_per_m2": "The energy to part the interface into two relaxed slabs, with the film still strained.", "shortest_distance_across_A": "The shortest distance between an atom of the substrate and one of the film.", "contact_potential_eV": "The film's work function less the substrate's, on the bare faces that join.", "standard_errors": "Rough allowances for tied endings, a field in a slab, charge in r²SCAN's bands or a semimetal's gap on the k-mesh. They aren't statistical, and leave out the method's own error."}, "search": ["the learned potential PET-MAD, with D3's dispersion, relaxed 32 placings of 2 pairs of endings, and has a work of separation of 1.71 J/m² for this one", "Fe₃O₄ ends, before relaxing and in one cell of its face, in Fe₂O₄, Fe at 1.1 Å, Fe₂O₄ at 2.1 Å", "LiGa ends, before relaxing and in one cell of its face, in LiGa, LiGa at 1.5 Å", "the potential has no spin, and was given V in place of Fe", "in the search, magnetic Fe₃O₄ kept its bulk's structure throughout"], "other_endings": ["in the same DFT with Fe₃O₄ ending in Fe, Fe₂O₄ at 1.0 Å, Fe at 2.1 Å, which ranks 0.05 J/m² behind: contact potential −0.18 eV and work of separation 1.45 J/m², with a bare work function of 3.83 eV for Fe₃O₄ and Li–O nearest across (its joined cell's furthest atom, of Li, moved 1.26 Å; less sure, for a rearranged joined cell)", "another pair of endings ties with the first, in this ranking or in the potential's alone, so its values could have come first"], "bonding": "shortest distance across 1.76 Å (Li–O, the film's atom first); contacts within 1.17 times their covalent radii and 0.7 Å of both atoms' shortest: Li–O 5.8 per nm² at 1.76–1.83 Å, Ga–O 5.8 per nm² at 1.90–1.94 Å", "magnetism": ["bulk Fe₃O₄ is ferrimagnetic, with 3.8 µB on Fe (opposed) and 3.8 µB on Fe and 4.0 µB for each formula unit, which came lowest from 7 collinear starts in VASP's r²SCAN before it was relaxed, by 116 meV for each magnetic atom; longer and non-collinear orders weren't tried, and the real crystal's may differ", "in our DFT code's spheres, which differ from VASP's, its magnetic atoms nearest the interface have 3.3 to 3.5 µB on Fe, against 3.7 µB on Fe at the bare face; inside the slab they have 3.5 µB on Fe", "with spins started as in the bulk, the joined cell has 25.3 µB, and its parts 27.1"], "moments_of_the_structures_atoms_bohr_magnetons": [-2.89, 0.02, -0.0, 3.54, 3.53, 0.14, 0.12, -3.53, 0.09, 0.09, 3.64, 3.66, 0.1, 0.1, -3.53, 0.08, 0.08, 3.63, 3.64, 0.06, 0.08, -3.53, 0.08, 0.07, 3.64, 3.56, 0.06, 0.07, -3.5, 0.06, 0.07, 3.6, 3.54, 0.09, 0.06, -3.54, 0.23, 0.26, 3.3, 3.46, -0.03, -0.0, 0.0, -0.0, 0.0, -0.0, 0.0, -0.0, 0.0, -0.0, 0.0, -0.0, -0.0, 0.0, 0.01, 0.01, 0.0, -0.0, 0.0, 0.0, 0.0, -0.0, 0.0, -0.0, 0.0, -0.0, 0.0, 0.0, 0.0, 0.0, 0.02, 0.0, 0.0, -0.0], "structure": {"cell_A": [[5.89, 0.0, 0.0], [0.0, 5.89, 0.0], [0.0, 0.0, 38.4]], "symbols": "Fe O O Fe Fe O O Fe O O Fe Fe O O Fe O O Fe Fe O O Fe O O Fe Fe O O Fe O O Fe Fe O O Fe O O Fe Fe O O Li Ga Li Ga Li Ga Li Ga Li Ga Li Ga Li Ga Li Ga Li Ga Li Ga Li Ga Li Ga Li Ga Li Ga Li Ga Li Ga", "substrate_atoms": 42, "positions_from_the_learned_potential_A": [[5.89, 0.0, 6.62], [2.95, 4.36, 7.62], [2.95, 1.53, 7.62], [1.47, 2.95, 7.66], [4.42, 2.95, 7.66], [5.89, 1.53, 7.7], [5.89, 4.36, 7.7], [2.95, 0.0, 8.71], [4.47, 2.95, 9.71], [1.42, 2.95, 9.71], [0.0, 4.42, 9.75], [0.0, 1.47, 9.75], [1.42, 0.0, 9.79], [4.47, 0.0, 9.79], [2.95, 2.95, 10.79], [5.89, 1.42, 11.79], [5.89, 4.47, 11.79], [4.42, 0.0, 11.83], [1.47, 0.0, 11.83], [2.95, 4.47, 11.87], [2.95, 1.42, 11.87], [5.89, 2.95, 12.87], [1.53, 0.0, 13.87], [4.36, 0.0, 13.87], [2.95, 1.47, 13.91], [2.95, 4.42, 13.91], [4.36, 2.95, 13.95], [1.53, 2.95, 13.95], [0.0, 0.0, 14.95], [2.95, 4.36, 15.96], [2.95, 1.53, 15.96], [1.47, 2.95, 15.99], [4.42, 2.95, 15.99], [5.89, 1.53, 16.03], [5.89, 4.36, 16.03], [2.95, 0.0, 17.04], [4.47, 2.95, 18.04], [1.42, 2.95, 18.04], [0.0, 4.42, 18.08], [0.0, 1.47, 18.08], [1.42, 0.0, 18.12], [4.47, 0.0, 18.12], [2.93, 4.4, 31.78], [5.87, 4.39, 31.29], [4.4, 2.92, 29.7], [4.4, 5.87, 29.7], [5.88, 4.39, 28.1], [2.93, 4.39, 28.02], [4.4, 5.87, 26.44], [4.4, 2.92, 26.42], [2.93, 4.4, 24.85], [5.88, 4.4, 24.83], [4.42, 2.91, 23.29], [4.43, 5.87, 23.2], [5.85, 4.33, 21.56], [2.94, 4.38, 21.61], [4.29, 5.87, 19.91], [4.43, 2.96, 20.0], [5.87, 1.45, 31.78], [2.93, 1.45, 31.29], [1.46, 5.86, 29.7], [1.46, 2.92, 29.7], [2.93, 1.45, 28.1], [5.88, 1.45, 28.02], [1.46, 2.92, 26.44], [1.46, 5.86, 26.42], [5.87, 1.44, 24.88], [2.93, 1.44, 24.82], [1.42, 5.88, 23.25], [1.45, 2.92, 23.22], [2.93, 1.48, 21.61], [5.88, 1.49, 21.56], [1.65, 2.95, 19.78], [1.36, 5.8, 20.15]], "relaxed_positions_A": [[5.89, 0.0, 6.62], [2.95, 4.36, 7.62], [2.95, 1.53, 7.62], [1.47, 2.95, 7.66], [4.42, 2.95, 7.66], [5.89, 1.53, 7.7], [5.89, 4.36, 7.7], [2.95, 0.0, 8.71], [4.47, 2.95, 9.71], [1.42, 2.95, 9.71], [0.0, 4.42, 9.75], [0.0, 1.47, 9.75], [1.42, 0.0, 9.79], [4.47, 0.0, 9.79], [2.95, 2.95, 10.79], [5.89, 1.42, 11.79], [5.89, 4.47, 11.79], [4.42, 0.0, 11.83], [1.47, 0.0, 11.83], [2.95, 4.47, 11.87], [2.95, 1.42, 11.87], [5.89, 2.95, 12.87], [1.58, 0.0, 13.85], [4.37, 0.02, 13.84], [2.99, 1.5, 13.91], [2.96, 4.4, 13.96], [4.37, 2.98, 13.96], [1.54, 2.95, 13.93], [0.02, 0.0, 14.9], [3.01, 4.46, 16.0], [2.98, 1.64, 15.95], [1.53, 3.07, 15.97], [4.48, 3.01, 16.14], [5.92, 1.56, 15.9], [5.91, 4.4, 16.02], [3.04, 0.11, 17.06], [4.42, 2.93, 18.2], [1.25, 3.03, 17.99], [0.02, 4.5, 18.22], [-0.01, 1.56, 17.85], [1.51, 0.17, 18.18], [4.6, 0.07, 18.11], [3.03, 4.5, 31.86], [5.97, 4.49, 31.38], [4.5, 3.02, 29.79], [4.5, 5.97, 29.79], [5.97, 4.5, 28.18], [3.03, 4.49, 28.11], [4.5, 5.97, 26.53], [4.5, 3.02, 26.51], [3.04, 4.5, 24.91], [5.97, 4.5, 24.89], [4.54, 3.02, 23.26], [4.53, 5.96, 23.22], [6.01, 4.46, 21.59], [3.02, 4.48, 21.61], [4.38, 6.01, 19.92], [4.54, 3.09, 20.09], [5.97, 1.55, 31.86], [3.03, 1.55, 31.38], [1.55, 5.97, 29.79], [1.56, 3.02, 29.79], [3.03, 1.55, 28.18], [5.97, 1.55, 28.11], [1.55, 3.02, 26.53], [1.55, 5.97, 26.51], [5.97, 1.54, 24.93], [3.03, 1.54, 24.86], [1.52, 5.96, 23.26], [1.54, 3.03, 23.26], [3.01, 1.56, 21.7], [6.0, 1.57, 21.54], [1.87, 2.95, 19.64], [1.51, 5.89, 20.11]], "largest_force_eV_per_A": 0.06}, "run_times": ["structure search with the learned potential PET-MAD and D3 (74 atoms): 125 s on 16 vCPUs (Intel Xeon).", "r²SCAN+rVV10 relaxation of a slab in our DFT code, 7 runs (32 to 74 atoms): 62 to 3,737 s each on 16 vCPUs (AMD EPYC, Intel Xeon).", "r²SCAN+rVV10 single point of a slab in our DFT code, 5 runs (32 to 74 atoms): 49 to 872 s each on 16 vCPUs (Intel Xeon)."]}